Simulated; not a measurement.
{"series": "Films of Mo(110) between two crystals of Rh(111)", "what_changes": "the film's thickness", "about": "These values are gathered from the members' own records, and the series may have further members that aren't given here. A pair of members is compared in the methods that have both. The methods disagree on it if two put it in opposite orders, each by more than any stated margin, and it's otherwise too close to tell if one is within that margin. Signs are counted likewise. A percentage is null where the mean size is within the margin. Agreement between methods doesn't show that they're right.", "quantities": [{"quantity": "the specific resistance at 300 K, in fΩ m²", "methods_and_checks": ["Landauer transmission at zero bias between perfect leads, by plane-wave DFT, with every method on one structure. The value is 1/G − (1/G₁ + 1/G₂)/2, where G₁ and G₂ are the ballistic conductances of the two leads alone. This method missed its lab check. On sharp joins of 27 pairs of elemental metals, the main method differed from the resistances measured in cold, mostly sputtered multilayers by a factor of 1.8 on average, with 16 too high, and several off by over threefold. A magnet counted by a quarter of the sum of its two spins' resistances. Without the 4 pairs that mix most in those samples the mean factor was 1.6. Where two pairs' measurements differ by over 75%, it ordered them rightly 83% of the time. Through a layer of h-BN it was many orders of magnitude under the one measurement, whose transferred sheet may not have been in clean contact. We found no usable measurement for a conducting liner, a residue or a compound's join."], "members": [{"member": "1 atomic plane of Mo(110)", "note": "6:5:6 cells of Rh:Mo:Rh, with their closest rows 19° apart and strains of up to 3.0%. The Mo is partly rebuilt, with its atoms 0.9 Å from its crystal's sites on average, and up to 1.1 Å.", "r²SCAN": 0.832, "PBEsol": 0.798, "LAK": 0.886}, {"member": "2 atomic planes of Mo(110)", "note": "6:5:6 cells of Rh:Mo:Rh, with their closest rows 19° apart and strains of up to 3.0%. Other forms, in r²SCAN: 1.07 (0.00 J/m² higher).", "r²SCAN": 1.09, "PBEsol": 1.04, "LAK": 1.14}, {"member": "4 atomic planes of Mo(110)", "note": "6:5:6 cells of Rh:Mo:Rh, with their closest rows 19° apart and strains of up to 3.0%.", "r²SCAN": 1.62, "PBEsol": 1.53, "LAK": 1.73}, {"member": "7 atomic planes of Mo(110)", "note": "6:5:6 cells of Rh:Mo:Rh, with their closest rows 19° apart and strains of up to 3.0%.", "r²SCAN": 1.92, "PBEsol": 1.85, "LAK": 2.01}], "agreement": {"margin": 0.02, "all methods": {"on_each_member's_sign": {"agree": 4, "disagree": 0}, "on_each_pair's_order": {"agree": 6, "disagree": 0}}, "PBEsol against r²SCAN": {"on_each_member's_sign": {"agree": 4, "disagree": 0}, "on_each_pair's_order": {"agree": 6, "disagree": 0}, "mean_difference": -0.061, "mean_absolute_difference_as_percent_of_the_mean_size": 4.5, "mean_absolute_difference_in_changes_between_members_as_percent_of_their_mean_size": 5.0}, "LAK against r²SCAN": {"on_each_member's_sign": {"agree": 4, "disagree": 0}, "on_each_pair's_order": {"agree": 6, "disagree": 0}, "mean_difference": 0.076, "mean_absolute_difference_as_percent_of_the_mean_size": 5.6, "mean_absolute_difference_in_changes_between_members_as_percent_of_their_mean_size": 5.7}}}, {"quantity": "the work of adhesion (the least, where several interfaces were parted), in J/m²", "methods_and_checks": ["Plane-wave DFT, at 0 K, with the other methods as single points. Works of adhesion missed our lab check, on 12 similar pairs, nearly all with Cu. Clean cells at 0 K differed from the measurements, most of which were made hot, by 99% of their size on average (10 too high)."], "members": [{"member": "1 atomic plane of Mo(110)", "note": "6:5:6 cells of Rh:Mo:Rh, with their closest rows 19° apart and strains of up to 3.0%. The Mo is partly rebuilt, with its atoms 0.9 Å from its crystal's sites on average, and up to 1.1 Å.", "r²SCAN": 5.7, "PBEsol": 5.96, "RPBE": 4.87}, {"member": "2 atomic planes of Mo(110)", "note": "6:5:6 cells of Rh:Mo:Rh, with their closest rows 19° apart and strains of up to 3.0%.", "r²SCAN": 4.73, "PBEsol": 5.0, "RPBE": 3.96}, {"member": "4 atomic planes of Mo(110)", "note": "6:5:6 cells of Rh:Mo:Rh, with their closest rows 19° apart and strains of up to 3.0%.", "r²SCAN": 4.88, "PBEsol": 5.12, "RPBE": 4.1}, {"member": "7 atomic planes of Mo(110)", "note": "6:5:6 cells of Rh:Mo:Rh, with their closest rows 19° apart and strains of up to 3.0%.", "r²SCAN": 4.88, "PBEsol": 5.14, "RPBE": 4.11}], "agreement": {"margin": 0.05, "all methods": {"on_each_member's_sign": {"agree": 4, "disagree": 0}, "on_each_pair's_order": {"agree": 5, "disagree": 0, "too_close_to_tell": 1}}, "PBEsol against r²SCAN": {"on_each_member's_sign": {"agree": 4, "disagree": 0}, "on_each_pair's_order": {"agree": 5, "disagree": 0, "too_close_to_tell": 1}, "mean_difference": 0.257, "mean_absolute_difference_as_percent_of_the_mean_size": 5.1, "mean_absolute_difference_in_changes_between_members_as_percent_of_their_mean_size": 3.1}, "RPBE against r²SCAN": {"on_each_member's_sign": {"agree": 4, "disagree": 0}, "on_each_pair's_order": {"agree": 5, "disagree": 0, "too_close_to_tell": 1}, "mean_difference": -0.788, "mean_absolute_difference_as_percent_of_the_mean_size": 15.6, "mean_absolute_difference_in_changes_between_members_as_percent_of_their_mean_size": 6.5}}}]}